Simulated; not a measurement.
{"formula": "Ba2SmSbO6", "space_group": "Fm-3m", "property": "effective masses", "method": {"name": "r²SCAN without spin–orbit coupling or phonons, as the bare bands' conductivity masses, averaged over each edge's carriers at 300 K", "program": "Our DFT code and BoltzTraP2 26.3.1", "known_error": "We have no test with 4f electrons in the core, and in our tests against HSE06 with spin–orbit coupling, r²SCAN's mean masses were 8% off for the electrons of 12 semiconductors and 13% off for the holes of nine, which were mostly too light."}, "notes": ["The distance to the next band is the least at one k-point, among the states within 0.1 eV of the edge.", "Real 4f levels, which are left out, can lie within the gap, and then take the place of a band edge.", "The remaining notes are on the crystal's structure and ground state.", "Sm is calculated as trivalent, with its 4f electrons held in the core, so their moment and levels are left out. Its PAW file is pslibrary's, regenerated with an added f projector that was set by agreement with VASP.", "Sm's empty 4f level may really lie below the conduction band, and narrow the gap.", "The gap in r²SCAN is usually too narrow, unless a real 4f level lies inside it.", "The ground state's values with spin–orbit coupling are our DFT code's without it, plus the changes that VASP finds in r²SCAN, since our DFT code can't add it with our PAW files that hold 4f electrons in the core."], "values": {"electron_mass_mₑ": 0.41, "electron_density_of_states_mass_mₑ": 0.4, "effective_density_of_conduction_states_at_300_K_per_cm3": 6.3e+18, "conduction_bottom_at": "Γ", "distance_to_the_next_conduction_band_eV": 0.31, "hole_mass_mₑ": 2.4, "hole_density_of_states_mass_mₑ": 7.7, "effective_density_of_valence_states_at_300_K_per_cm3": 5.3e+20, "valence_top_at": "Γ", "distance_to_the_next_valence_band_eV": 0.0}, "structure": {"cell": {"a": 8.537}, "sites": [["Ba", "8c", 0.25, 0.25, 0.25], ["Sm", "4a", 0, 0, 0], ["Sb", "4b", 0.5, 0.5, 0.5], ["O", "24e", 0.267, 0, 0]], "relaxed_in": "r²SCAN", "starting_structure": "a measured one from the Crystallography Open Database"}, "ground_state": {"method": "r²SCAN", "program": "our DFT code", "energy_above_hull_meV_per_atom": 0, "magnetic_order_without_4f_moments": "none"}, "notes_on_the_results": {"notes": ["Three bands meet at the valence top."]}, "run_times": {"this_property": ["Our DFT code, r²SCAN single point with band energies, 4 runs (10 atoms, 4×4×4 k-mesh): from 7 s (bands at 10 k-points) to 20 s (bands at 152 k-points) on 4 vCPUs (AMD EPYC), summing to 49 s.", "Our DFT code, r²SCAN single point with band energies, 2 runs (10 atoms, 4×4×4 k-mesh, bands at 320 k-points): 8 to 12 s each on 16 vCPUs (AMD EPYC).", "BoltzTraP2, band interpolation and Boltzmann transport (10 atoms, 6 bands, 266 irreducible k-points): 18 s on 4 vCPUs (AMD EPYC).", "Together these used 9.8 vCPU-minutes."]}}